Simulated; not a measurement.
{"formula": "BeSeO3·H2O", "space_group": "P2_12_12_1", "property": "point defect", "of": {"defect": "Li on Be's site"}, "method": {"name": "r²SCAN supercell at one k-point, searched from several starting structures in PBEsol, corrected for its size, and set against HSE06's band edges", "program": "VASP 6.6.1, with our DFT code for the band edges and the permittivity, and pydefect 0.10.1 for the correction", "known_error": "Twenty-four acceptors' levels were 0.26 eV from measured ones on average, and mostly too deep, and localised holes were up to 0.8 eV too deep; formation energies were 0.5 eV off for Schottky and Frenkel pairs, nearly all in halides, and a like calculation of neutral oxygen vacancies was 0.8 eV off."}, "notes": ["Charges from +1 to −1 were calculated, in a supercell of 128 atoms whose images lie 11.2 Å apart. There, at one mean-value k-point, away from Γ, VASP relaxed twelve defect structures with PBEsol, and then, with r²SCAN, the best at each charge that the defect held. A relaxation stops, often at its first step in the second functional, once it is predicted to gain under 4 meV more in the first or 8 meV in the second, and that gain is counted. One that runs out of steps may have up to 50 meV left. The size correction (after Kumagai and Oba) uses a static permittivity of 4.4 to 6.1 by axis.", "The remaining notes are on the crystal's structure and ground state.", "The gap in r²SCAN is typically 20 to 30% too narrow, by our tests."], "caution": "Some of these results are doubtful; see the notes after them.", "values": {"host_band_gap_eV": 6.58, "stable_charges": [1, 0, -1], "transition_levels": [{"charges": "+1/0", "above_valence_band_eV": null, "below_conduction_band_eV": null}, {"charges": "0/-1", "above_valence_band_eV": 1.87, "below_conduction_band_eV": 4.71, "kind": "hole localised at the defect"}], "formation_energy_with_fermi_level_at_valence_band_top_eV": {"+1": 1.52, "0": 1.52, "-1": 3.38}, "formation_energy_with_fermi_level_in_mid_gap_eV": 0.1, "growth_for_these_energies": {"favours_the_defect": "most", "chemical_potentials_from_elements_at_0_K_eV": {"Li": -3.27, "Be": -4.9}, "in_equilibrium_with": ["O₂ gas at 1000 K and 1 bar", "solid H₂O from the Materials Project", "solid LiHSeO₃ from the Materials Project"]}, "unpaired_electrons": {"+1": 0, "0": 1, "-1": 0}}, "structure": {"cell": {"a": 5.593, "b": 7.524, "c": 7.819}, "sites": [["Be", "4a", 0.114, 0.2383, 0.2323], ["H", "4a", 0.1325, 0.5918, 0.5588], ["H", "4a", 0.2269, 0.5381, 0.1845], ["Se", "4a", 0.2077, 0.0842, 0.5764], ["O", "4a", 0.091, 0.0874, 0.0836], ["O", "4a", 0.1614, 0.767, 0.2117], ["O", "4a", 0.21, 0.8302, 0.8841], ["O", "4a", 0.2336, 0.4152, 0.142]], "relaxed_in": "r²SCAN", "starting_structure": "a calculated one from the Materials Project"}, "ground_state": {"method": "r²SCAN", "program": "our DFT code", "energy_above_hull_meV_per_atom": 0, "magnetic_order": "none"}, "notes_on_the_results": {"notes": ["Aligned by the mean electrostatic potential, HSE06's valence-band top lies 0.70 eV below r²SCAN's, and its conduction-band bottom 0.45 eV above r²SCAN's, whose gap is 5.43 eV with the supercell's settings. Unless it is said below, a deep level stays put while those edges move, so its depth changes by that edge's shift.", "The level (+1/0) isn't settled, since if the localised hole comes out too deep, it comes out too near the valence band. The crossing (+1/−1) doesn't depend on that, and lies 0.93 eV above the valence-band top. At the level (0/−1) the hole is localised on and around one Se (one with 3 O neighbours). Its energy is taken from the orbital that it empties, in the distorted cell with that orbital filled, since r²SCAN would spread it out, and moves with the valence-band top from r²SCAN to HSE06. In our tests holes that spread this far over their neighbours came out 0.2 to 0.3 eV too deep in a cell of the usual size.", "At a charge of −1, it has 4 O at 1.84 to 1.90 Å, where Be had 4 O at 1.62 to 1.65 Å. At a charge of +1, it has 4 O at 1.76 to 1.99 Å, where Be had 4 O at 1.62 to 1.65 Å, and lies 0.5 Å off the site, and one O atom has moved 1.0 Å off its site, and two O have formed a bond of 1.45 Å. At a charge of 0 the defect has the localised hole. 30% of its orbital is on one Se, with 61% in all on three O nearby. The Se's 3 bonds to O, of 1.67 to 1.74 Å, shorten by between 0.03 and 0.06 Å. The Se moves 0.18 Å relative to those neighbours.", "The following capture's numbers are only for information, and aren't settled, since the carrier is loosely trapped, and in GaN such a one's emission came out 0.8 eV too low. At a charge of 0 the defect can capture an electron from the conduction-band bottom, which frees 4.71 eV. The atoms then move, by 2.6 amu^½ Å in mass-weighted distance, and give 1.14 eV to phonons, so the emission peaks at 3.57 eV. Of that relaxation, 0.31 eV is the correction for the cell's size, mostly for the ions' polarisation beyond it. The motion and its forces are only those within the cell. By the forces that set off that motion, the phonons' mean energy is 102 meV, and so the Huang–Rhys factor is 11. That makes the band 0.80 eV wide at half its height in the cold, and 0.82 eV at 300 K. The two states' parabolas cross 2.8 eV up, which is the classical barrier to capture without light. Any error in HSE06's gap passes into these energies.", "By this method a hole also traps itself in the perfect crystal, by 0.72 eV, so no more than the rest of its depth binds it to the defect.", "These numbers aren't settled, and are only for information. Counted from the valence-band top, the runs put the level (+1/0) at 0.00 eV.", "H₂ and O₂ are taken as no richer than at 1000 K and 1 bar, and all else is at 0 K. With the Fermi level less than 3.19 eV below the conduction-band bottom its energy is below zero, so it would form until it had pushed the Fermi level back.", "The charge 0 may not be stable, since its hole moves with a band edge that may lie far beyond HSE06's. This Li has no valence electron left to give once the defect's charge is −1, so at +1 the further holes are on the host's atoms. Only the nearest neighbours are listed, so longer bonds may be left out. HSE06 often makes so wide a gap too narrow, by a few tenths of an eV or, in the widest, by over 2 eV, so levels may lie further from one edge or both than is given, and one just inside the true gap may be missed. The edges' error also passes into the formation energies of charged states, and of those with a shallow or localised carrier."]}, "run_times": {"this_property": ["Our DFT code, r²SCAN single point (32 atoms, 36 k-points): 30 s on 4 vCPUs (Intel Xeon).", "Our DFT code, HSE06 single point with band energies (32 atoms, 16 k-points, bands at 1 k-point): 62 s on 16 vCPUs (AMD EPYC).", "Our DFT code, r²SCAN single point with band energies (32 atoms, 54 k-points, bands at 4 k-points): 25 s on 4 vCPUs (AMD EPYC).", "Our DFT code, r²SCAN DFPT Γ-point phonons, permittivity and Born charges with their ground state (32 atoms, 36 k-points, further k-points of its own for the field's response): 80 s on 16 vCPUs (AMD EPYC).", "pydefect, finite-size charge corrections, 20 runs: 2 to 4 s each on 4 vCPUs (AMD EPYC), summing to 52 s.", "Its runs, timed or not, include those on the perfect crystal, and any on an element, but not those behind its hull of competing phases."]}}